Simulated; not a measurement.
{"formula": "Li3Ce3USe8", "space_group": "R-3m", "property": "effective masses", "method": {"name": "r²SCAN+rVV10 without spin–orbit coupling or phonons, as the bare bands' conductivity masses, averaged over each edge's carriers at 300 K", "program": "The DFT code and BoltzTraP2 26.3.1"}, "notes": ["A carrier's mass is the harmonic mean over directions.", "The distance to the next band is the least at one k-point, among the states within 0.1 eV of the edge.", "The masses are averaged over magnetic domains.", "A density-of-states mass is that of one band with both spins which would hold as many carriers.", "The moments are held in their order, which a real crystal may have lost at 300 K. Another order, even of nearly the same energy, can halve or double a heavy mass.", "Values are capped at 50 mₑ. A heavier mass is only rough, and the interpolation's noise can make it far too light.", "In reality an actinide's 5f bands are much changed by spin–orbit coupling and by correlation, which are left out, so the figures for any edge that is made of them are only a rough guide.", "Coordinates of k are in the reciprocal axes of the conventional cell.", "The remaining notes are on the crystal's structure and ground state.", "r²SCAN leaves the 4f electron of trivalent Ce at the Fermi level, which can make an insulator a metal. A partly filled 4f shell has several states in r²SCAN, and a calculation can end in one that is up to 0.1 eV per atom above the lowest.", "A partly filled 5f shell has several states in r²SCAN, and a calculation can end in one that is up to 0.1 eV per atom above the lowest, with another gap and another ranking of the magnetic orders.", "The ground state's moments on uranium are the spins alone, without the orbital moments that spin–orbit coupling brings. The real moments on uranium, and their order, may be quite different, or they may vanish.", "r²SCAN puts the filled 5f levels of uranium too high and the empty ones too low, so the real gap may be much wider than r²SCAN's.", "r²SCAN+rVV10 can choose the wrong magnetic order, or give one to a crystal that really has none."], "caution": "Some of these results are doubtful; see the notes after them.", "values": {"electron_mass_mₑ": 6.1, "electron_masses_by_direction_mₑ": {"in the ab plane": 4.2, "along c": 42}, "electron_density_of_states_mass_mₑ": 7.0, "effective_density_of_conduction_states_at_300_K_per_cm3": 4.7e+20, "conduction_bottom_at": "zone-boundary point k = (0.5, 0, 0.5)", "distance_to_the_next_conduction_band_of_its_spin_eV": 0.08, "distance_to_the_conduction_bottom_of_the_other_spin_eV": 0.67, "hole_mass_mₑ": "over 50", "hole_masses_by_direction_mₑ": {"in the ab plane": "over 50", "along c": "over 50"}, "hole_density_of_states_mass_mₑ": 21, "effective_density_of_valence_states_at_300_K_per_cm3": 2.5e+21, "valence_top_at": "zone-boundary point k = (0, 0.5, 1)", "distance_to_the_next_valence_band_of_its_spin_eV": 0.0, "distance_to_the_valence_top_of_the_other_spin_eV": 1.37}, "structure": {"cell": {"a": 8.492, "c": 19.056}, "sites": [["Li", "9d", 0.5, 0, 0.5], ["Ce", "9e", 0.5, 0, 0], ["U", "3a", 0, 0, 0], ["Se", "6c", 0, 0, 0.2467], ["Se", "18h", 0.1599, 0.8401, 0.0841]], "relaxed_in": "r²SCAN+rVV10", "starting_structure": "a calculated one from the Alexandria database"}, "ground_state": {"method": "r²SCAN+rVV10", "program": "dft", "energy_above_hull_meV_per_atom": 48, "magnetic_order": "ferromagnetic", "kind_of_order_is_decided_in_this_method": false}, "notes_on_the_results": {"notes": ["Holes, whose edge lies at the zone-boundary point k = (0, 0.5, 1): 88 mₑ in the ab plane and 310 along c, with a harmonic mean of 120. Their density-of-states mass, that of one band with both spins which would hold as many carriers as all their valleys do, is 21.2 mₑ. At the edge's own wavevector, the next band of its spin lies 0.06 eV lower. Among the states within 0.1 eV of the edge, that vertical distance falls to zero. The other spin's edge lies about 1.37 eV lower.", "HSE06 puts the conduction bottom at Γ, so the electrons' masses may differ from these.", "HSE06 puts the valence top at Γ, so the holes' masses may differ from these.", "The gap of these bands, 0.33 eV, is well under HSE06's, 2.24, so their edges may be other states than the real ones, or have other shapes.", "The conduction band may be cerium's 4f, which r²SCAN misplaces.", "The remaining notes are on the crystal's structure and ground state.", "The magnetic order is undecided, since no other order was obtained on this structure.", "A distortion to a lower symmetry strains the crystal by up to 0.2%, which is averaged out in the structure that is given."], "on_the_method": {"known_error": "We have no test on magnets or on bands as narrow as its electrons' and holes', whose masses depend strongly on the functional, and whose real carriers often hop as small polarons."}}, "run_times": {"this_property": ["r²SCAN+rVV10 single point with band energies, 9 runs (15 atoms, 6×6×6 k-mesh, spin-polarised): from 3.4 min to 82 min (both of those: bands at 39 k-points) on 16 vCPUs, summing to 4.6 h.", "BoltzTraP2, band interpolation and Boltzmann transport (15 atoms, 8 bands, 272 irreducible k-points): 3 s on 4 vCPUs (AMD EPYC).", "Together these used 73 vCPU-hours."]}}